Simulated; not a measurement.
{"formula": "KCuGaF6", "space_group": "P2_1/c", "property": "refractive index and optical absorption", "method": {"name": "r²SCAN by independent particles, moved to HSE06's gap, without excitons, local fields, phonons or spin–orbit coupling", "program": "dft", "known_error": "We have no test on magnets, and in our tests on 54 other crystals with direct gaps over 1.2 eV, it missed the refractive index measured below the gap by 3% on average."}, "notes": ["The onsets share the error of HSE06's gap. In our tests on 44 magnetic insulators of 3d metals, HSE06 missed the measured gap, mostly an edge of absorption, by 0.7 eV on average, and was usually too wide.", "Coordinates of k are in the reciprocal axes of the conventional cell.", "The remaining notes are on the crystal's structure and ground state.", "r²SCAN can choose the wrong magnetic order, or give one to a crystal that really has none."], "caution": "Some of these results are doubtful; see the notes after them.", "values": {"refractive_index_at_long_wavelengths": 1.43, "electronic_permittivity": 2.05, "refractive_index_at_589_nm": 1.44, "refractive_index_at_589_nm_by_polarisation": {"at 4° from a": 1.42, "along b": 1.43, "nearly perpendicular to the ab plane": 1.46}, "birefringence_at_long_wavelengths": 0.034, "birefringence_at_589_nm": 0.038, "abbe_number": 85, "onset_of_direct_absorption_at_1_per_μm_eV": 5.0, "onset_above_band_gap_eV": 0.06, "onset_of_direct_absorption_at_10_per_μm_eV": 6.25, "direct_absorption_at_589_nm_per_μm": 0, "efficiency_of_an_ideal_solar_cell_0.5_μm_thick_by_direct_absorption_percent": 0.0}, "structure": {"cell": {"a": 7.294, "b": 9.879, "c": 6.697, "beta": 93.62}, "sites": [["K", "4e", 0.2406, 0.1147, 0.5004], ["Cu", "4e", 0.255, 0.7343, 0.8211], ["Ga", "2a", 0, 0, 0], ["Ga", "2b", 0.5, 0, 0], ["F", "4e", 0.0253, 0.1642, 0.1323], ["F", "4e", 0.0751, 0.5897, 0.7417], ["F", "4e", 0.2457, 0.0188, 0.9148], ["F", "4e", 0.2449, 0.6657, 0.0817], ["F", "4e", 0.445, 0.5566, 0.7533], ["F", "4e", 0.4918, 0.6819, 0.4064]], "relaxed_in": "r²SCAN", "starting_structure": "a measured one from the Crystallography Open Database"}, "ground_state": {"method": "r²SCAN", "program": "dft", "energy_above_hull_meV_per_atom": 0, "magnetic_order": "antiferromagnetic"}, "notes_on_the_results": {"notes": ["Every transition is moved up by 3.41 eV, which makes the least direct gap 4.97 eV, as in HSE06. The band gap in HSE06 is 4.94 eV, and without phonons nothing is absorbed between the two.", "The transition across r²SCAN's least direct gap, at the zone-boundary point k = (0, 0, 0.5), is forbidden or nearly so: its Kane energy 2|p|²/m is under 0.01 eV. No transition at that point up to 3.0 eV higher has a mean Kane energy of 1 eV.", "The polarisations' onsets lie close together: their spread, from where one reaches 1 per μm to where all do, is 0.04 eV.", "Up to 12 eV, the mean ε₂, smoothed by 0.1 eV, has peaks of 0.46 at 6.6 eV and 0.47 at 8.5 eV.", "The shift exceeds the gap that it corrects, so the strength of the absorption near the edge is uncertain. Where that absorption is strong, the index is uncertain too, even at long wavelengths. In a magnet one shift for all transitions is crude, and those within an ion's own shell, which colour many such crystals, are missing.", "The remaining notes are on the crystal's structure and ground state.", "Without a U, the gap in r²SCAN of a compound with moments on an open d shell can be several times too narrow."]}, "run_times": {"this_property": ["HSE06 single point with band energies (36 atoms, 20 k-points, bands at 6 k-points, spin-polarised): 67 s on 32 vCPUs (AMD EPYC).", "r²SCAN single point with independent-particle optics (36 atoms, 90 k-points, 45-point k-mesh for the optics, 271 bands, k·p interpolation between the k-points, spin-polarised): 2.5 min on 16 vCPUs (AMD EPYC).", "r²SCAN single point with independent-particle optics (36 atoms, 90 k-points, 1 k-point for the optics, 51 empty bands, spin-polarised): 2.3 min on 16 vCPUs (AMD EPYC).", "Together these used 1.9 vCPU-hours."]}}